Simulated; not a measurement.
{"formula": "FeZn2", "space_group": "Cmcm", "property": "optical response and colour of a metal", "method": {"name": "r²SCAN", "program": "dft", "known_error": "In our tests on 21 metals, its reflectance near 633 nm missed the measured one by 4 percentage points in the median, but by 19 to 28 in copper, TiN and AuAl₂, and in an earlier test by 38 in VN."}, "notes": ["The spectrum is that of independent particles, without local fields or spin–orbit coupling. The free electrons' damping isn't calculated, but taken as 0.1 eV. The transitions between bands are smeared by 0.1 eV, and their lifetimes, which would smooth peaks and dips, are left out.", "A reflectance is a flat surface's at normal incidence, and the colour is that of its mirror reflection in daylight. They and ε are means over polarisations. The film is free-standing and has that mean ε, and the sunlight is AM1.5G. The sphere is far smaller than the wavelength, and a value for a range is a mean over photon energy.", "These are the figures of the magnetic order that is given, and can change much with that order. The plasma energy and colour can be far off if the moments are false.", "The lowest plasmon is taken as the first energy at which ε₁ rises through zero with an ε₂ under 2, or under 5 if that zero is sharp. The strongest peak of energy loss can lie far higher. Over 8 eV ε₁ often grazes zero, so the plasmon can be many eV wide, and another zero could have counted. Its energy hasn't been tested against measurement.", "The remaining notes are on the crystal's structure and ground state.", "r²SCAN puts the magnetic metals Cr, Fe and Co too low in energy beside many of their compounds, so one that has been made can seem unstable, most of all where that element is among its competing phases.", "r²SCAN can give a metal moments that are too large, or that the real one lacks, and can choose the wrong order."], "structure": {"cell": {"a": 2.619, "b": 14.136, "c": 4.231}, "sites": [["Fe", "4c", 0, 0.0482, 0.25], ["Zn", "4c", 0, 0.3909, 0.25], ["Zn", "4c", 0, 0.7151, 0.25]], "relaxed_in": "r²SCAN", "starting_structure": "a calculated one from the Open Quantum Materials Database"}, "values": {"unscreened_plasma_energy_of_free_electrons_eV": 6.27, "least_unscreened_plasma_energy_over_polarisations_eV": 5.68, "polarisation_of_plasmon_and_onset": "along c", "lowest_plasmon_eV": 14.02, "interband_onset_eV": null, "reflectance_percent": {"450 nm": 51, "550 nm": 55, "633 nm": 57, "650 nm": 58}, "permittivity_at_633_nm": {"ε1": -4.3, "ε2": 19}, "interband_ε2": {"0.5 eV": 43, "0.75 eV": 42, "1 eV": 32, "1.25 eV": 23, "1.5 eV": 19, "2 eV": 19, "3 eV": 16, "5 eV": 10}, "plasmonic_quality_−ε1/ε2_at_633_nm": 0.22, "colour_CIELAB": {"L*": 79, "a*": 1, "b*": 4, "C*": 4}, "sunlight_absorbed_by_an_opaque_piece_percent": 36, "daylight_through_a_10_nm_film_percent": 25, "width_of_hyperbolic_range_eV": 0.0, "absorption_of_a_small_sphere_in_water_um2_per_um3": {"400 to 700 nm": 16, "700 to 1350 nm": 5.3}, "mean_interband_ε2_from_800_to_2500_nm": 31}, "ground_state": {"method": "r²SCAN", "program": "dft", "energy_above_hull_meV_per_atom": 8, "magnetic_order": "ferromagnetic"}, "notes_on_the_results": {"notes": ["The free electrons' plasma energy is 6.27 eV (5.7 along a, 6.4 along b and 6.6 along c). The plasmon is given for light polarised along c, where the crystal conducts best. With the transitions between bands, the lowest plasmon lies at 14.02 eV, where that polarisation's ε₁ rises through zero and ε₂, with the free electrons' part, is 0.97.", "For light polarised along c, the ε₂ of the transitions between bands is already over 1 at 0.3 eV, the lowest energy that is looked at, so no onset is given. A clear window, in which it stays under 1 just above the plasmon, is looked for only where the plasmon lies under 5 eV.", "At 633 nm, depending on the polarisation, it reflects 54% along a, 62% along b and 57% along c, a contrast of 8 points.", "The absorption of a small sphere of it in water has no strong, clear peak between 0.5 and 5 eV, but rises to 52 μm² per μm³ by 5 eV. The sphere's plasmon needs ε₁ near −3.5 and a small ε₂.", "From 2.29 eV to 2.46 eV, ε₁ is negative for one polarisation and positive for another, and that is the widest of several such stretches. But to count as hyperbolic it has to be larger in size than ε₂ in both, and no such range is 0.05 eV wide. Within that stretch it comes nearest at 2.36 eV, where ε is 0.41 + 17i along a, −5.0 + 14i along b and −2.4 + 17i along c."]}, "run_times": {"this_property": ["r²SCAN single point with independent-particle optics (6 atoms, 1,120 k-points, 36 empty bands, k·p interpolation between the k-points, spin-polarised): 32 min on 4 vCPUs (AMD EPYC)."]}}